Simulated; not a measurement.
{"material": "amorphous SiO₂/largely crystalline HfO₂ with an oxide layer of 50% La and 50% Na, at 10.9×10¹⁴ cations/cm²", "family": "thinner and thicker dipole layers between amorphous silica and largely crystalline hafnia", "design": {"dopant": "Na", "codopant": "La", "share": 50, "cations": 12}, "added_cations_1e14_per_cm2": {"La": 5.44, "Na": 5.44}, "method": "Learned potentials made this structure. NEP89 quenched the two films, and PET-MAD relaxed them, and then, with every mass set to 25 u, melted the middle of the stack at 5000 K, held it at 3200 K for 4.5 ps, cooled it to 1400 K in 9 ps and then to 100 K, and relaxed it. r²SCAN at 500 eV (PAW, Γ point, dipole correction) then relaxed it for up to 12 steps, towards 0.12 eV/Å. Atoms tagged 0 stayed where the potentials put them, and those tagged 2 moved as one body. The undoped stacks' and crystalline oxides' values were calculated beforehand in the DFT code, with the same PAW files. A threshold shift is the vacuum step of a blank, which is the same stack with a layer of HfO₂, less this stack's. The blank's layer has as many cations as this one. What HSE06 adds to the blank is taken from a blank with eight. No cell was tested for whether bonds still join the silica to the hafnia.", "check_against_measurements": "At this dose the method failed its check. With La, Al and Y, mean shifts from the blank were 0.37 V off, where predicting no shift gives 0.29, though the three came out in the measured order. From the stack with no layer, which wasn't the check's zero, they were 0.20 V off. The measured values were interpolated or scaled from other doses, and the other elements and quantities are unchecked at this one. Measured with La alone, in other stacks: −55 mV for each 10¹⁴/cm² (Suarez-Segovia et al., IEEE Electron Device Letters), and −0.35 V from a cap of unknown dose (Sato et al., VLSI Symposium 2008). No measured shift was compared for Na.", "limits": "There is no silicon channel, gate metal or fixed charge, and the layer was put at the interface by hand. The potentials have no explicit long-range electrostatics. PET-MAD's energies favour large dipoles more than r²SCAN's do, so it probably exaggerates differences between layers. The slab's free faces can set its gap. The melt's height is fixed by an assumed volume for each oxide, which the added thickness mostly repeats.", "note": "This is one small glass. Its step scatters from glass to glass by 0.6 to 1.2 V, depending on the layer, so only the mean of many is a prediction. A state's shares are as the DFT code divides it among the atoms, and another division would give other shares.", "zero_of_the_shifts": "The blank only adds HfO₂ to HfO₂, which should shift nothing, yet its vacuum step lies 0.41 ± 0.05 V from that of the stack with no layer, for an unknown cause. So the zero of these shifts is unsure by about that much, and those from the blank were mostly more negative than the measured ones.", "threshold_shift_of_all_cells_V": {"mean": -1.613, "standard_error": 0.081, "cells": 126, "mean_from_the_stack_with_no_layer": -1.198}, "r2SCAN": {"vacuum_step_hafnia_less_silica_eV": 0.656, "slab_gap_eV": 3.155, "highest_filled_state_shares": {"Si": 0.0, "O": 0.93, "Hf": 0.05, "Na": 0.01, "La": 0.0}, "lowest_empty_state_shares": {"Si": 0.27, "O": 0.67, "Hf": 0.0, "Na": 0.03, "La": 0.02}, "threshold_shift_V": -2.771, "largest_force_left_eV_per_angstrom": 0.098, "dopants": {"La": {"effective_coordination_number": 4.99, "oxygen_bond_angstrom": 2.413, "share_of_its_oxygens_on_Si": 0.4, "share_of_its_oxygens_on_Hf": 0.52}, "Na": {"effective_coordination_number": 4.56, "oxygen_bond_angstrom": 2.369, "share_of_its_oxygens_on_Si": 0.33, "share_of_its_oxygens_on_Hf": 0.63}}, "Si_O_Si_bridges": 44, "oxygens_on_one_Si": 8, "O_O_bonds": 0}, "structure_from_the_learned_potentials": {"cell_angstrom": [10.5, 10.5, 30.0], "elements": "Si O Si O Si O Si Si O O O Si O Si O O O Si O O O O Si O Si O O O O Si O O O O O O Si Si Si Si Si O O O O O Si O O O O O O O O O Si O O O Si Si O O O Si O Si O O Si Si O O Hf Hf O O Hf O Hf O O O O Hf Hf O Hf O Hf O O Hf O O O O O Hf O Hf O O O O Hf O O O O Hf O O Hf O O Hf Hf O O Hf O Hf Hf O Hf O O O Hf O O O Hf O O O O O O Hf Hf O O O O Na La O Na O La O La Na O O Na La O Na La O O Na La O", "tags": "010100001111110111111101100110010010111010000111100000100001010011010010121221122121122112221112211121211111221211112211122212121221221222121222111111111111111111111111", "positions_angstrom": [[3.743, 9.258, 7.307], [4.932, 3.984, 11.048], [0.996, 9.025, 6.465], [3.712, 1.716, 10.767], [5.669, 6.847, 7.473], [3.729, 0.395, 7.52], [1.188, 6.043, 6.146], [9.689, 3.949, 5.914], [9.822, 9.389, 12.391], [3.717, 7.747, 15.534], [8.7, 4.26, 12.517], [8.709, 1.323, 9.355], [0.98, 8.204, 10.465], [1.404, 3.922, 10.754], [6.398, 7.084, 8.898], [0.113, 6.892, 12.4], [4.434, 8.684, 13.23], [7.673, 5.608, 12.564], [0.2, 4.641, 9.987], [8.734, 0.105, 10.41], [8.04, 6.914, 13.34], [1.131, 2.348, 11.033], [3.985, 4.706, 6.267], [9.101, 1.468, 12.59], [2.205, 1.114, 11.147], [5.349, 4.508, 5.341], [6.988, 3.467, 7.175], [8.743, 2.681, 10.281], [1.785, 8.976, 14.326], [10.188, 5.199, 8.58], [9.614, 4.097, 7.542], [2.408, 0.567, 12.603], [8.946, 6.193, 8.865], [3.477, 3.138, 6.506], [1.608, 4.669, 12.164], [4.702, 2.614, 8.587], [5.605, 3.602, 12.508], [10.142, 8.091, 11.4], [4.071, 3.098, 9.984], [4.295, 1.884, 7.203], [8.402, 2.778, 11.876], [2.595, 9.152, 6.158], [4.532, 5.652, 7.518], [8.241, 4.316, 5.209], [0.747, 9.041, 8.076], [2.719, 3.977, 9.789], [1.334, 5.99, 13.08], [8.732, 7.928, 10.576], [2.757, 6.796, 13.072], [8.18, 1.117, 6.171], [0.695, 7.567, 5.799], [9.844, 1.242, 8.18], [0.072, 10.287, 5.977], [0.232, 5.026, 5.328], [1.872, 0.056, 9.972], [2.716, 5.594, 5.742], [6.854, 4.629, 6.024], [5.634, 1.477, 6.39], [7.288, 1.22, 8.582], [6.796, 2.541, 12.085], [9.772, 1.103, 6.529], [8.58, 10.457, 12.038], [5.046, 8.304, 6.97], [3.22, 8.6, 8.7], [7.247, 5.881, 10.985], [7.8, 6.815, 9.786], [6.85, 6.189, 6.533], [1.739, 9.086, 9.334], [0.929, 5.877, 7.757], [10.278, 2.436, 5.73], [3.133, 8.116, 14.053], [7.044, 1.832, 7.086], [4.534, 9.927, 19.052], [3.139, 2.923, 22.778], [5.708, 1.205, 19.388], [1.89, 6.415, 24.365], [5.993, 4.669, 24.788], [9.465, 4.415, 21.017], [3.003, 9.935, 20.578], [0.743, 4.666, 24.791], [1.89, 2.917, 24.364], [4.375, 1.15, 21.128], [8.388, 2.916, 22.779], [7.087, 8.704, 19.976], [9.124, 6.032, 18.687], [9.802, 8.165, 23.26], [7.14, 2.918, 24.365], [6.553, 4.462, 17.32], [3.044, 2.71, 20.687], [0.746, 8.166, 24.785], [4.552, 8.169, 23.26], [5.667, 9.919, 22.975], [3.927, 4.629, 20.83], [5.053, 4.579, 18.844], [9.394, 2.643, 18.948], [0.745, 1.168, 24.787], [8.387, 6.42, 22.778], [9.646, 1.187, 21.153], [6.267, 7.813, 17.309], [5.444, 8.023, 19.204], [3.186, 4.671, 24.737], [7.51, 6.165, 17.577], [0.416, 6.414, 22.975], [4.166, 2.531, 18.959], [4.379, 8.136, 21.071], [3.858, 6.624, 18.867], [8.508, 9.834, 20.649], [9.608, 8.31, 21.173], [0.418, 2.918, 22.974], [3.136, 9.917, 22.777], [9.449, 10.359, 18.847], [9.803, 4.665, 23.261], [1.382, 5.832, 19.563], [6.47, 3.263, 19.798], [0.422, 1.216, 19.559], [8.439, 9.614, 15.758], [8.437, 1.171, 24.736], [1.889, 9.916, 24.362], [8.877, 0.672, 16.893], [1.442, 3.017, 19.489], [6.805, 1.03, 17.717], [9.803, 1.168, 23.261], [5.994, 1.167, 24.79], [7.138, 6.418, 24.363], [8.232, 2.803, 20.65], [3.187, 8.168, 24.735], [2.838, 6.618, 20.645], [3.187, 1.169, 24.73], [0.373, 0.76, 16.458], [8.434, 4.669, 24.733], [4.552, 4.669, 23.261], [1.888, 0.003, 18.849], [8.438, 8.168, 24.737], [8.387, 9.919, 22.779], [10.444, 4.554, 19.059], [5.666, 2.918, 22.976], [3.137, 6.418, 22.778], [5.995, 8.17, 24.787], [7.159, 0.971, 20.714], [0.414, 9.916, 22.975], [6.314, 6.126, 19.391], [4.555, 1.168, 23.259], [7.141, 9.918, 24.366], [5.666, 6.42, 22.973], [0.875, 5.756, 14.584], [7.17, 10.066, 12.632], [3.912, 4.412, 17.192], [2.282, 2.827, 17.362], [2.315, 6.011, 16.904], [0.911, 8.008, 16.914], [8.142, 6.545, 20.684], [8.291, 2.21, 15.759], [9.899, 7.792, 14.975], [5.305, 0.307, 15.104], [2.179, 9.759, 16.694], [4.728, 6.65, 11.749], [6.227, 4.983, 13.1], [1.811, 1.072, 21.086], [0.56, 0.582, 13.884], [6.112, 2.521, 15.973], [0.651, 4.444, 17.206], [9.651, 4.217, 15.545], [6.274, 8.72, 15.167], [8.478, 6.374, 15.904], [4.777, 2.837, 13.619], [0.123, 7.923, 19.147], [4.888, 0.481, 12.885], [1.866, 8.333, 20.558]]}, "structure_after_r2SCAN": {"cell_angstrom": [10.5, 10.5, 30.0], "elements": "Si O Si O Si O Si Si O O O Si O Si O O O Si O O O O Si O Si O O O O Si O O O O O O Si Si Si Si Si O O O O O Si O O O O O O O O O Si O O O Si Si O O O Si O Si O O Si Si O O Hf Hf O O Hf O Hf O O O O Hf Hf O Hf O Hf O O Hf O O O O O Hf O Hf O O O O Hf O O O O Hf O O Hf O O Hf Hf O O Hf O Hf Hf O Hf O O O Hf O O O Hf O O O O O O Hf Hf O O O O Na La O Na O La O La Na O O Na La O Na La O O Na La O", "tags": "010100001111110111111101100110010010111010000111100000100001010011010010121221122121122112221112211121211111221211112211122212121221221222121222111111111111111111111111", "positions_angstrom": [[3.743, 9.258, 7.307], [4.827, 3.834, 11.09], [0.996, 9.025, 6.465], [3.639, 1.561, 10.701], [5.669, 6.847, 7.473], [3.729, 0.395, 7.52], [1.188, 6.043, 6.146], [9.689, 3.949, 5.914], [9.906, 9.296, 12.333], [3.995, 7.155, 15.238], [8.687, 4.154, 12.507], [8.716, 1.275, 9.357], [0.956, 7.982, 10.404], [1.347, 3.732, 10.63], [6.398, 7.084, 8.898], [0.146, 6.708, 12.419], [4.582, 8.262, 12.934], [7.606, 5.449, 12.58], [0.174, 4.573, 9.949], [8.753, 0.026, 10.367], [7.889, 6.781, 13.362], [1.05, 2.168, 10.878], [3.985, 4.706, 6.267], [9.129, 1.383, 12.534], [2.142, 0.99, 11.163], [5.349, 4.508, 5.341], [6.988, 3.467, 7.175], [8.798, 2.636, 10.246], [2.063, 8.582, 14.224], [10.188, 5.199, 8.58], [9.614, 4.097, 7.542], [2.356, 0.484, 12.626], [8.946, 6.193, 8.865], [3.477, 3.138, 6.506], [1.58, 4.389, 12.055], [4.702, 2.614, 8.587], [5.599, 3.361, 12.481], [10.172, 7.937, 11.437], [4.007, 2.971, 9.99], [4.295, 1.884, 7.203], [8.422, 2.682, 11.832], [2.595, 9.152, 6.158], [4.532, 5.652, 7.518], [8.241, 4.316, 5.209], [0.747, 9.041, 8.076], [2.663, 3.825, 9.678], [1.406, 5.718, 12.942], [8.723, 7.802, 10.669], [2.834, 6.474, 12.784], [8.18, 1.117, 6.171], [0.695, 7.567, 5.799], [9.844, 1.242, 8.18], [0.072, 10.287, 5.977], [0.232, 5.026, 5.328], [1.808, -0.122, 10.052], [2.716, 5.594, 5.742], [6.854, 4.629, 6.024], [5.634, 1.477, 6.39], [7.288, 1.22, 8.582], [6.819, 2.428, 11.916], [9.772, 1.103, 6.529], [8.645, 10.359, 12.012], [5.046, 8.304, 6.97], [3.22, 8.6, 8.7], [7.216, 5.751, 10.969], [7.787, 6.746, 9.825], [6.85, 6.189, 6.533], [1.714, 8.959, 9.353], [0.929, 5.877, 7.757], [10.278, 2.436, 5.73], [3.349, 7.671, 13.834], [7.044, 1.832, 7.086], [4.645, 8.929, 18.648], [3.367, 1.87, 22.458], [5.886, 0.196, 19.107], [2.118, 5.362, 24.044], [6.221, 3.617, 24.468], [9.694, 3.37, 20.651], [3.179, 8.851, 20.33], [0.971, 3.613, 24.47], [2.118, 1.865, 24.044], [4.579, 0.1, 20.804], [8.616, 1.864, 22.458], [7.231, 7.789, 19.654], [9.368, 5.081, 18.355], [10.03, 7.112, 22.94], [7.368, 1.865, 24.044], [6.824, 3.574, 17.073], [3.229, 1.67, 20.36], [0.974, 7.113, 24.464], [4.78, 7.117, 22.94], [5.895, 8.866, 22.654], [4.157, 3.594, 20.514], [5.285, 3.62, 18.583], [9.517, 1.615, 18.548], [0.973, 0.115, 24.467], [8.615, 5.368, 22.457], [9.881, 0.182, 20.796], [6.52, 6.94, 16.974], [5.639, 7.056, 18.875], [3.414, 3.618, 24.416], [7.747, 5.28, 17.266], [0.644, 5.361, 22.654], [4.352, 1.503, 18.633], [4.616, 7.11, 20.735], [4.07, 5.626, 18.548], [8.719, 8.82, 20.348], [9.79, 7.271, 20.843], [0.646, 1.865, 22.654], [3.364, 8.864, 22.456], [9.568, 9.352, 18.558], [10.031, 3.613, 22.941], [1.613, 4.804, 19.249], [6.66, 2.255, 19.498], [0.64, 0.152, 19.129], [8.698, 9.025, 15.58], [8.665, 0.118, 24.416], [2.117, 8.863, 24.041], [9.042, 0.094, 16.82], [1.626, 2.002, 19.15], [6.971, 0.146, 17.395], [10.031, 0.115, 22.94], [6.222, 0.115, 24.469], [7.366, 5.366, 24.043], [8.45, 1.769, 20.334], [3.415, 7.115, 24.414], [3.073, 5.561, 20.36], [3.415, 0.117, 24.409], [0.689, 0.109, 16.756], [8.662, 3.616, 24.412], [4.78, 3.616, 22.941], [1.937, -1.351, 18.707], [8.666, 7.116, 24.416], [8.615, 8.866, 22.458], [10.667, 3.568, 18.716], [5.894, 1.865, 22.655], [3.365, 5.365, 22.457], [6.223, 7.118, 24.467], [7.359, -0.027, 20.401], [0.642, 8.864, 22.654], [6.54, 5.191, 19.072], [4.783, 0.115, 22.938], [7.369, 8.865, 24.045], [5.894, 5.367, 22.653], [1.101, 5.334, 14.442], [7.224, 9.962, 12.582], [4.213, 3.425, 16.884], [2.452, 1.912, 17.003], [2.571, 5.105, 16.603], [1.3, 7.144, 16.727], [8.384, 5.519, 20.364], [8.515, 1.525, 15.559], [10.11, 7.173, 15.128], [5.165, -0.272, 14.963], [2.657, 8.94, 16.617], [4.785, 6.333, 11.51], [6.187, 4.758, 13.075], [2.035, 0.048, 20.702], [0.727, -0.016, 14.069], [6.247, 1.806, 15.754], [0.896, 3.552, 16.852], [9.853, 3.482, 15.215], [6.508, 8.208, 14.986], [8.742, 5.477, 15.596], [4.864, 2.462, 13.55], [0.452, 6.996, 18.92], [4.832, 0.088, 12.797], [2.08, 7.226, 20.501]]}, "run_times": ["melt and quench of 2 cells with the learned potential PET-MAD, 64 runs (168 atoms): 3,001 to 10,819 s each on 4 vCPUs (AMD EPYC, Intel Xeon).", "r²SCAN relaxation, 126 runs (168 atoms): 140 to 1,086 s each on 16 vCPUs (AMD EPYC, Intel Xeon).", "HSE06 single point, 4 runs (168 atoms): 629 to 934 s each on 16 vCPUs (AMD EPYC, Intel Xeon)."]}